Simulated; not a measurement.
{"formula": "CaMgSn", "space_group": "P-62m", "property": "lattice thermal conductivity", "of": {"temperature_K": 600}, "method": {"name": "the phonons' Boltzmann equation with three-phonon, four-phonon and isotope scattering but none by electrons, and wave-like tunnelling between branches, on forces from r²SCAN", "program": "The DFT code, phono3py 4.13 and FourPhonon 1.3, with our own scripts for the force constants", "known_error": "In our test of r²SCAN near 300 K on 44 crystals that are bonded in three dimensions, it lay typically 13% above single crystals' measured values and 50% above polycrystals', and one in ten was off by a factor of 2. None of those was a metal or a magnet, or held hydrogen."}, "notes": ["Ca and Mg are ordered here on sites with like surroundings, over which a real sample may mix them at random. The conductivity is the ordered model's. Scattering by disorder is left out, so the disordered alloy's may be several times lower, above all where it mixes unlike masses.", "The conductivity is a mean over directions, for the perfect lattice as it is at 0 K, whether or not that survives to this temperature.", "The force constants were fitted to the forces in 100 randomly displaced supercells, without the long-range forces of Born charges, which need a gap.", "In r²SCAN the crystal has no gap, or one of under 0.1 eV. Heat that electrons carry, which is most of a good metal's, is left out, and so is their scattering of phonons. In our test, InAs, InSb and black phosphorus, whose calculated gaps are under 0.1 eV, came within 13% of their measured conductivities. Cu, TiC and θ-TaN came within 15% of the lattice's part in published calculations that have that scattering, but W was 4 times as high. Al was about 2 to 3.5 times as high as published even without it. TiN, HfN, TaC and NbC, which were checked for their high values, were 4 to 9 times as high as published lattice parts.", "The strongest bonds set the cubic forces' share, which says little of a loosely held atom.", "The carriers' medians are weighted by the heat that each mode carries, and that of the free path needn't be the product of the other two. These medians follow whichever modes still carry the heat, so more scattering can raise them.", "Branches are counted from the lowest at each wavevector.", "The phonons' mesh has 1,053 wavevectors, and a listed mode's share of the heat is that of all its equivalent wavevectors together. The modes nearest Γ also stand for the longer waves that the mesh misses, so their shares, and those of the lowest frequencies, depend on the mesh.", "Tunnelling between branches is in the conductivity, and is left out of the shares of the heat and of the medians.", "An element's sites are numbered in the order in which the structure lists them.", "The heat capacity and the diffusivity too are the vibrations' alone.", "The supercells' electrons are smeared by 0.2 eV, which weakens any anomaly that comes from the Fermi surface.", "Wavevectors q are in the reciprocal axes of the conventional cell.", "The values leave out spin–orbit coupling."], "caution": "The crystal's structure or ground state is in some doubt; see the notes after the results.", "structure": {"cell": {"a": 7.677, "c": 4.716}, "sites": [["Ca", "3f", 0.4271, 0, 0], ["Mg", "3g", 0.7511, 0, 0.5], ["Sn", "1a", 0, 0, 0], ["Sn", "2d", "1/3", "2/3", 0.5]], "relaxed_in": "r²SCAN", "starting_structure": "a calculated one from the Open Quantum Materials Database"}, "values": {"conductivity_W_per_m_K": 1.7, "conductivity_by_axis_W_per_m_K": {"a": 1.6, "b": 1.6, "c": 1.9}, "isotopically_pure_conductivity_W_per_m_K": 1.7, "conductivity_in_100_nm_grains_W_per_m_K": 1.3, "conductivity_by_axis_within_one_100_nm_grain_W_per_m_K": {"a": 1.2, "b": 1.2, "c": 1.4}, "frequency_below_which_heat_is_carried_in_100_nm_grains_cm-1": {"50%": 56, "90%": 103}, "percent_of_heat_by_the_lowest_three_branches_in_100_nm_grains": 77, "lattice_thermal_diffusivity_mm2_per_s": 1.1, "isochoric_heat_capacity_MJ_per_m3_K": 1.53, "heat_carriers": {"median_free_path_nm": 22, "median_speed_km_per_s": 2.7, "median_lifetime_ps": 6.7, "percent_of_heat_capacity_that_carries_half_the_heat": 0.77}, "frequency_below_which_heat_is_carried_cm-1": {"50%": 46, "90%": 96}, "percent_of_heat_by_frequency_cm-1": {"0 to 20": 8, "20 to 40": 34, "40 to 60": 24, "60 to 80": 14, "80 to 100": 11, "100 to 120": 2, "120 to 140": 1, "140 to 160": 2, "over 160": 4}, "percent_of_heat_by_branch": {"1": 29, "2": 20, "3": 34, "4": 3, "5": 2, "6": 3, "7 to 27": 9}, "modes_that_carry_the_most_heat": [{"branch": 3, "at": "q = (1/9, 0, 0)", "equivalent_wavevectors": 6, "frequency_cm-1": 26, "speed_km_per_s": 4.6, "lifetime_ps": 28, "percent_of_heat": 6.8}, {"branch": 3, "at": "q = (0, 0, 1/13)", "equivalent_wavevectors": 2, "frequency_cm-1": 26, "speed_km_per_s": 4.7, "lifetime_ps": 54, "percent_of_heat": 4.8}, {"branch": 1, "at": "q = (1/9, 0, 0)", "equivalent_wavevectors": 6, "frequency_cm-1": 17, "speed_km_per_s": 3.0, "lifetime_ps": 48, "percent_of_heat": 4.8}, {"branch": 1, "at": "q = (1/9, 0, 1/13)", "equivalent_wavevectors": 12, "frequency_cm-1": 22, "speed_km_per_s": 2.7, "lifetime_ps": 33, "percent_of_heat": 4.7}, {"branch": 3, "at": "q = (1/9, 0, 1/13)", "equivalent_wavevectors": 12, "frequency_cm-1": 39, "speed_km_per_s": 4.7, "lifetime_ps": 10, "percent_of_heat": 4.5}, {"branch": 2, "at": "q = (1/9, 0, 1/13)", "equivalent_wavevectors": 12, "frequency_cm-1": 24, "speed_km_per_s": 3.0, "lifetime_ps": 13, "percent_of_heat": 2.3}, {"branch": 3, "at": "q = (1/9, 1/9, 0)", "equivalent_wavevectors": 6, "frequency_cm-1": 45, "speed_km_per_s": 4.3, "lifetime_ps": 14, "percent_of_heat": 2.2}, {"branch": 3, "at": "q = (1/9, 1/9, 1/13)", "equivalent_wavevectors": 12, "frequency_cm-1": 53, "speed_km_per_s": 4.3, "lifetime_ps": 6.8, "percent_of_heat": 2.0}], "heat_capacity_weighted_anharmonic_linewidth_percent_of_frequency": 2.7, "cubic_forces_at_classical_thermal_displacements_percent_of_harmonic": 27, "four_phonon_percent_of_heat_carrying_phonons_scattering": 8, "tunnelling_percent_of_conductivity": 8}, "ground_state": {"method": "r²SCAN", "program": "dft", "energy_above_hull_meV_per_atom": 0, "magnetic_order": "none"}, "notes_on_the_results": {"notes": ["The conductivity would be 9% higher without four-phonon scattering, and unchanged in the relaxation-time approximation.", "Our own correction for the longest sound waves, which phono3py's mesh samples poorly, gives 13% of the conductivity.", "The grains' walls are taken to scatter every phonon. The conductivity in grains includes 0.13 W/(m K) of tunnelling, which was calculated again with the walls' scattering added to the modes' widths. The values by axis within one grain include tunnelling.", "Tunnelling isn't calculated again for the mean values without four-phonon scattering and with one isotope of each element, but is held at 0.13 W/(m K).", "By the fitted force constants, the lowest optical mode at Γ is 91 cm⁻¹, moving the atoms mostly along c, with 92% of its kinetic energy on Sn (58% on Sn1 and 34% on Sn2); and the lowest mode of the waves that double the cell, at L, is 61 cm⁻¹, moving the atoms mostly perpendicular to c, with 74% of its kinetic energy on Sn (65% on Sn1) and 17% on Ca. A mode can be low because its atoms are heavy, so these shares needn't show which atom is held most loosely.", "A separate calculation of its harmonic spectrum, by frozen waves, found no imaginary mode at its own wavevectors.", "The remaining notes are on the crystal's structure and ground state.", "The ground state's bands, in r²SCAN, touch or overlap only slightly, and that functional can close a real gap."]}, "run_times": {"this_property": ["Drawing of randomly displaced supercells: 1 s on 4 vCPUs (AMD EPYC).", "r²SCAN single point, 104 runs: from 14 s (45 atoms, 12 k-points) to 46 s (45 atoms, 36 k-points) on 16 vCPUs (AMD EPYC), summing to 40 min.", "phono3py and FourPhonon, phonon Boltzmann transport with three-phonon scattering and randomly sampled four-phonon processes, after a fit of force constants to given forces (9 atoms, 1,053 three-phonon q-points): 2.7 min on 16 vCPUs (AMD EPYC).", "Together these used 11 vCPU-hours."]}}